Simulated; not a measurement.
{"formula": "Na3Mn2InS6", "space_group": "P-1", "property": "effective masses", "method": {"name": "r²SCAN without spin–orbit coupling or phonons, as the bare bands' conductivity masses, averaged over each edge's carriers at 300 K", "program": "The DFT code and BoltzTraP2 26.3.1", "known_error": "We have no test on magnets, whose masses depend strongly on the functional."}, "notes": ["A carrier's mass is the harmonic mean over directions.", "The distance to the next band is the least at one k-point, among the states within 0.1 eV of the edge.", "Spin–orbit coupling on its heavy atoms can change the masses markedly.", "The moments are held in their order, which a real crystal may have lost at 300 K. Another order, even of nearly the same energy, can halve or double a heavy mass.", "Coordinates of k are in the reciprocal axes of the conventional cell.", "The remaining notes are on the crystal's structure and ground state.", "r²SCAN can choose the wrong magnetic order, or give one to a crystal that really has none."], "caution": "Some of these results are doubtful; see the notes after them.", "structure": {"cell": {"a": 6.311, "b": 6.321, "c": 6.836, "alpha": 81.3, "beta": 72.72, "gamma": 64.36}, "sites": [["Na", "1a", 0, 0, 0], ["Na", "2i", 0.3359, 0.3279, 0.0069], ["Mn", "2i", 0.1693, 0.6635, 0.4979], ["In", "1f", 0.5, 0, 0.5], ["S", "2i", 0.0717, 0.3611, 0.7016], ["S", "2i", 0.2483, 0.9688, 0.2827], ["S", "2i", 0.3962, 0.673, 0.7166]], "relaxed_in": "r²SCAN", "starting_structure": "a calculated one from the Alexandria database"}, "values": {"electron_mass_mₑ": 2.1, "electron_masses_by_direction_mₑ": {"at 10° from [110]": 0.99, "at 16° from [1−11]": 2.8, "at 18° from [1−1−1]": 20}, "electron_density_of_states_mass_mₑ": 4.0, "effective_density_of_conduction_states_at_300_K_per_cm3": 2e+20, "conduction_bottom_at": "zone-boundary point k = (0, 0.5, 0.5)", "distance_to_the_next_conduction_band_of_its_spin_eV": 1.02, "hole_mass_mₑ": 2.5, "hole_masses_by_direction_mₑ": {"at 25° from the normal to the bc plane": 1.3, "at 15° from [01−1]": 3.4, "at 13° from [110]": 8.0}, "hole_density_of_states_mass_mₑ": 4.9, "effective_density_of_valence_states_at_300_K_per_cm3": 2.7e+20, "valence_top_at": "near k = (0.33, 0.56, 0.32)", "distance_to_the_next_valence_band_of_its_spin_eV": 0.32}, "ground_state": {"method": "r²SCAN", "program": "dft", "energy_above_hull_meV_per_atom": 27, "magnetic_order": "antiferromagnetic"}, "notes_on_the_results": {"notes": ["The gap of these bands, 0.93 eV, is well under HSE06's, 1.61, but HSE06 can overstate the gaps of such compounds, so either may be the nearer.", "The remaining notes are on the crystal's structure and ground state.", "The crystal's relaxation began in space group C2/m with 12 atoms in the primitive cell, and didn't keep that symmetry.", "Against the structure on which the magnetic orders were first compared, the lowest one's relaxation strains the crystal by up to 4.9% and shifts atoms by up to 0.18 Å.", "Without a U, the gap in r²SCAN of a compound with moments on an open d shell can be several times too narrow."]}, "run_times": {"this_property": ["r²SCAN single point with band energies, 6 runs (12 atoms, 180 k-points, spin-polarised): from 22 s (bands at 304 k-points) to 1.9 min (bands at 320 k-points) on 16 vCPUs, summing to 5.2 min.", "BoltzTraP2, band interpolation and Boltzmann transport (12 atoms, 6 bands, 659 irreducible k-points): 12 s on 4 vCPUs (AMD EPYC).", "Together these used 84 vCPU-minutes."]}}